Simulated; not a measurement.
{"formula": "VRh4Al5", "space_group": "P4/mmm", "property": "orbital make-up of the electronic states", "method": {"name": "r²SCAN, with Löwdin's projections of the states", "program": "our DFT code", "known_error": "In our tests on 61 crystals, our DFT code and VASP agreed within 0.05 eV on a centre and 1 point on a share nine times in ten, but another choice of orbitals often changes a share by 10 to 60% of itself, and typically moves a centre by 0.1 eV, or by 0.3 for an early metal's d and 0.7 for a metal's p."}, "notes": ["Our DFT code projects the states on free atoms' orbitals, made orthogonal by Löwdin's method, and our own script averages over energy, so counts and shares are approximate.", "A shell's centre is the mean energy of the middle 80% of its filled states, over all its element's atoms, and its marks are the means around their 10% and 90% points. Its count includes its share of the bonds, so a formally empty shell has one too.", "Energies are from the Fermi level, and states are counted down to −12 eV, or −17 for V 3d and Al 3p. A shell may have gaps between its marks, so its centre is a mean and needn't be a level. Weight in a distant band can pull a mark far out, and the centre too.", "Densities of states are of both spins, and are converged to about 5%, except beside narrow peaks and in dips. Those at the Fermi level are averaged over about 0.1 eV, so beside a steep edge they take in its tail.", "The rest of the states lies in shells that aren't named, such as most elements' outer s, or in no orbital, as between the atoms. Most metals' empty p shells aren't projected on, so their neighbours' counts and shares take in part of that weight."], "caution": "The crystal's structure or ground state is in some doubt; see the notes after the results.", "structure": {"cell": {"a": 2.981, "c": 15.179}, "sites": [["V", "1a", 0, 0, 0], ["Rh", "2g", 0, 0, 0.2056], ["Rh", "2g", 0, 0, 0.4021], ["Al", "1d", 0.5, 0.5, 0.5], ["Al", "2h", 0.5, 0.5, 0.1079], ["Al", "2h", 0.5, 0.5, 0.3032]], "relaxed_in": "r²SCAN", "starting_structure": "a calculated one from the Alexandria database"}, "values": {"filled_shells": {"V 3d": {"electrons_per_atom": 4.0, "centre_eV": -1.57, "lower_mark_eV": -4.1, "upper_mark_eV": -0.3}, "Rh 4d": {"electrons_per_atom": 8.5, "centre_eV": -3.48, "lower_mark_eV": -5.9, "upper_mark_eV": -1.8}, "Al 3p": {"electrons_per_atom": 2.1, "centre_eV": -4.45, "lower_mark_eV": -7.9, "upper_mark_eV": -1.4}}, "states_at_the_fermi_level_per_eV_per_atom": 0.32, "mean_states_per_eV_per_atom_in_ranges_from_the_fermi_level": {"−1.5 to 0 eV": 0.38, "−0.3 to 0 eV": 0.37, "0 to 0.3 eV": 0.3, "0 to 1.5 eV": 0.44}, "shares_at_the_fermi_level_percent": {"V 3d": 38, "Rh 4d": 33, "Al 3p": 21, "the rest": 8}, "states_at_the_fermi_level_per_eV_per_atom_of_its_element": {"V 3d": 1.23, "Rh 4d": 0.27, "Al 3p": 0.14}}, "ground_state": {"method": "r²SCAN", "program": "our DFT code", "energy_above_hull_meV_per_atom": 31, "magnetic_order": "antiferromagnetic"}, "notes_on_the_results": {"notes": ["Within 1.5 eV of the Fermi level the density of states, per eV and atom and averaged over about 0.1 eV, is highest (0.66) at +0.60 eV. It stays above half of that from +0.23 to +1.18 eV. Within 1.5 eV of the Fermi level it is lowest (0.21) at −0.50 eV.", "The remaining notes are on the crystal's structure and ground state.", "Only some starts reach its moments, and DFT often gives such a metal moments that the real one lacks, so this one's may not be real."]}, "run_times": {"this_property": ["Our DFT code, r²SCAN single point with density of states (20 atoms, 9×9×9 k-mesh, 16×16×16 k-mesh for the density of states, spin-polarised): 76 s on 16 vCPUs (AMD EPYC)."]}}